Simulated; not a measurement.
{"formula": "InPu2Br6", "space_group": "P-31m", "property": "relaxed structure and formation energy", "method": {"name": "r²SCAN+U (U = 1 eV on Pu)", "program": "dft", "known_error": "On 18 oxides and halides of Np and Pu in our tests, each left out of the fit of its elements' energies, it missed measured formation enthalpies by 0.04 eV per atom on average, but, partly against estimated enthalpies, it put some halides 0.05 to 0.27 too low."}, "notes": ["A learned potential took the relaxation's first steps, and DFT finished it. No distortion of lower symmetry was looked for, except any that an order of spins or orbitals brings, so the crystal may be unstable against one.", "The values with spin–orbit coupling rest on a further run, with no atom moved and the spins started along c. All the others leave it out.", "The hull is built from a list of measured and predicted phases of these elements, in the same method. Most of those were relaxed by a learned potential and then loosely by DFT, which in a few left the potential's cell as it was.", "The energies of the metals with a U, and of O₂, F₂ and Cl₂, each have a shift that is fitted to measured formation enthalpies.", "The density takes Pu's mass number as 244.", "Our list of phases has no other structure of this formula, so none was compared.", "The moments on plutonium are the spins alone, without the orbital moment, which opposes the spin and is usually as large or larger. The real moments on plutonium, and their order, may be quite different, or they may vanish. With five 5f electrons plutonium's real moment is about 1 μB at most, and with six it is zero, so a larger spin here doesn't mean a larger real moment.", "Plutonium has no stable isotope, so this crystal is radioactive.", "The formation energy isn't corrected for spin–orbit coupling.", "In our tests on NpO₂ and PuO₂, the gap in r²SCAN+U was 0.9 to 1.4 eV too narrow (against the measured gaps in McCleskey et al., J. Appl. Phys. 113, 013515, 2013).", "r²SCAN+U can choose the wrong magnetic order, or give one to a crystal that really has none."], "caution": "Some of these results are doubtful; see the notes after them.", "structure": {"cell": {"a": 7.634, "c": 6.982}, "sites": [["In", "1a", 0, 0, 0], ["Pu", "2d", "1/3", "2/3", 0.5], ["Br", "6k", 0.3644, 0, 0.2595]], "relaxed_in": "r²SCAN+U (U = 1 eV on Pu)", "before_relaxation": {"source": "a calculated one from the Alexandria database", "space_group": "P-31m", "cell": {"a": 7.551, "c": 7.16}, "sites": [["In", "1a", 0, 0, 0], ["Pu", "2d", "1/3", "2/3", 0.5], ["Br", "6k", 0.3656, 0, 0.2651]]}}, "values": {"formation_energy_eV_per_atom": -1.707, "energy_above_hull_meV_per_atom": 56, "band_gap_eV": 0.24, "gap_is_direct": true, "least_direct_gap_eV": 0.24, "density_g_per_cm3": 5.1, "volume_Å3_per_atom": 39.15, "magnetic_order": "ferromagnetic", "kind_of_order_is_decided_in_this_method": false, "net_moment_μB_per_formula_unit": 11.0, "band_gap_with_spin_orbit_eV": 0.23, "dimensions_of_bonding": 3, "is_polar": false, "nearest_neighbours_Å": {"Pu–Br": 2.96, "In–Br": 3.32}, "neighbours": {"In": "6 Br at 3.32 Å [InBr₆ octahedron, angles 87 to 93°]", "Pu": "6 Br at 2.96 Å [PuBr₆ octahedron, angles 84 to 95°]", "Br": "2 Pu at 2.96 Å (96° apart) and 1 In at 3.32 Å"}, "lowest_mixture_of_other_formulas": [{"formula": "PuBr3", "space_group": "C2/m", "share_of_atoms": 0.889, "formation_energy_eV_per_atom": -1.983, "structure_is_from": "the Materials Project"}, {"formula": "In", "share_of_atoms": 0.111}], "energy_above_that_mixture_meV_per_atom": 56}, "notes_on_the_results": {"notes": ["Through its 6 Br, In shares corners with 12 Pu. Through its 6 Br, Pu shares edges with 3 Pu, and corners with 6 In.", "The formation energy is relative to tetragonal In, Pu's fitted energy and solid Br₂.", "The magnetic order is undecided, since the lowest states are too close to rank with confidence.", "An order of the f orbitals strains the crystal by up to 1.6% and shifts atoms by up to 0.05 Å, which is averaged out in the structure that is given. Before that averaging, Pu has 6 Br (4 at 2.95 and 2 at 2.97 Å).", "Occupations of the f shells' natural orbitals, out of 1 for each spin, with U = 1 eV on Pu: Pu, majority 1.00 × 3, 0.99 × 2, 0.51, 0.04 and minority 0.02 × 3, 0.01 × 3, 0.00. These 5f orbitals are found without spin–orbit coupling, which would mix them, so the real states are combinations of them.", "The electrons with a U may settle in several states, and this is the lowest that a search found in this cell. The orbitals with a U have less symmetry than the starting structure, and the atoms were free to follow. An order of f orbitals can distort a crystal far more here than it really does.", "The band gap is direct, at M. Both edges of the gap belong to the majority spin. The conduction bands are as low at L, to within 0.01 eV.", "Spin–orbit coupling changes the gap by at most a third, and on average narrows the direct gaps by under a third of the least one, so the bands are taken not to be inverted by it."]}, "run_times": {"relaxation_and_ground_state": ["The learned potential PET-OMat, first guess at the structure, which DFT may not use (9 atoms): 12 s on 4 vCPUs (AMD EPYC).", "r²SCAN+U single point, 19 runs (spin-polarised): from 18 s (9 atoms, 36 k-points, light settings) to 2.8 min (9 atoms, 36 k-points) on 4 vCPUs, summing to 16 min.", "r²SCAN+U single point, 8 runs (spin-polarised): from 11 s (18 atoms, 20 k-points, light settings) to 2.6 min (18 atoms, 24 k-points, light settings) on 16 vCPUs, summing to 7.3 min.", "r²SCAN+U search for the lowest filling of the orbitals, 3 runs (9 atoms, spin-polarised, light settings): from 21 s (8 k-points) to 72 s (2×2×2 k-mesh) on 4 vCPUs, summing to 2.3 min.", "r²SCAN+U relaxation, 5 runs (spin-polarised): from 1.7 min (9 atoms, 120 k-points, 2 steps) to 8.4 min (9 atoms, 120 k-points, 12 steps) on 16 vCPUs (Intel Xeon), summing to 19 min.", "r²SCAN+U single point with band energies, 2 runs (9 atoms, 120 k-points, spin-polarised): 55 s (bands at 12 k-points) and 83 s (bands at 112 k-points) on 16 vCPUs (Intel Xeon).", "r²SCAN+U single point with band energies (9 atoms, 32 k-points, bands at 14 k-points, spin-polarised): 41 s on 4 vCPUs (AMD EPYC).", "r²SCAN+U+SOC single point with band energies, 2 runs (9 atoms, 32 k-points): 99 s (bands at 14 k-points) and 9.3 min (with a search for the band edges over many further k-points) on 16 vCPUs.", "Together these used 12 vCPU-hours."]}}